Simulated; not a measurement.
{"formula": "C12H12N2O4S2", "space_group": "C2/c", "property": "Bader charges", "method": {"name": "r²SCAN+rVV10, with Bader's analysis of the density", "program": "our DFT code", "known_error": "In our tests on over 100 crystals, our DFT code's and VASP's mean charges of an element differed by 0.01 e in the median, and by about 0.3 e at most, in perchlorates, where our DFT code's match a calculation with all the electrons."}, "notes": ["Sites are numbered by element in the order of the structure's list, and are given only where an element's atoms differ by 0.05 e or more.", "A Bader charge is not an oxidation state: in a salt it's usually smaller, and in an alloy it also counts how the atoms share the space.", "Our own script averages the atoms' charges, and gives any maximum of the density on a bond between two like atoms of a non-metal or metalloid to those atoms.", "The remaining notes are on the crystal's structure and ground state.", "In a crystal of molecules, the gap in r²SCAN+rVV10 was typically 35 to 45% narrower than by G₀W₀ in our tests."], "structure": {"cell": {"a": 18.848, "b": 8.288, "c": 8.497, "beta": 97.09}, "sites": [["C", "4e", 0, 0.075, 0.25], ["C", "4e", 0, 0.4121, 0.25], ["C", "8f", 0.0392, 0.1591, 0.3724], ["C", "8f", 0.0418, 0.3275, 0.3694], ["C", "8f", 0.0884, 0.4086, 0.5002], ["C", "8f", 0.1536, 0.3324, 0.0588], ["C", "8f", 0.2234, 0.2924, 0.3066], ["H", "4e", 0, 0.5426, 0.25], ["H", "4e", 0, 0.9442, 0.25], ["H", "8f", 0.0694, 0.0958, 0.47], ["H", "8f", 0.1047, 0.4057, 0.8459], ["H", "8f", 0.1898, 0.1921, 0.3357], ["H", "8f", 0.2296, 0.2531, 0.7416], ["H", "8f", 0.2388, 0.3703, 0.4079], ["O", "8f", 0.1009, 0.3445, 0.6305], ["O", "8f", 0.183, 0.3967, 0.1931], ["N", "8f", 0.1144, 0.4426, 0.9614], ["S", "8f", 0.1607, 0.1436, 1.0028]], "relaxed_in": "r²SCAN+rVV10", "starting_structure": "a measured one from the Crystallography Open Database"}, "values": {"mean_charges_e": {"C": 0.43, "H": 0.16, "O": -1.18, "N": -1.3, "S": 0.15}, "charges_of_unlike_sites_e": {"C1": 0.0, "C2": -0.04, "C3": -0.03, "C4": -0.03, "C5": 1.48, "C6": 0.78, "C7": 0.39, "H1": 0.08, "H2": 0.09, "H3": 0.1, "H4": 0.52, "H5": 0.06, "H6": 0.1, "H7": 0.06, "O1": -1.22, "O2": -1.14}, "mean_basin_volumes_Å3": {"C": 9.0, "H": 5.6, "O": 15.2, "N": 13.0, "S": 32.3}}, "ground_state": {"method": "r²SCAN+rVV10", "program": "our DFT code", "energy_above_hull_meV_per_atom": 234, "magnetic_order": "none"}, "run_times": {"this_property": ["Our DFT code, r²SCAN+rVV10 single point with Bader charges (64 atoms, 75 k-points): 38 s on 16 vCPUs (AMD EPYC)."]}}